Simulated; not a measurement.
{"formula": "KYbP2O7", "space_group": "P2_1/c", "property": "effective masses", "method": {"name": "r²SCAN without spin–orbit coupling or phonons, as the bare bands' conductivity masses, averaged over each edge's carriers at 300 K", "program": "The DFT code and BoltzTraP2 26.3.1"}, "notes": ["A carrier's mass is the harmonic mean over directions.", "The distance to the next band is the least at one k-point, among the states within 0.1 eV of the edge.", "A density-of-states mass is that of one band with both spins which would hold as many carriers.", "Spin–orbit coupling on its heavy atoms can change the masses markedly.", "The moments are held in their order, which a real crystal may have lost at 300 K. Another order, even of nearly the same energy, can halve or double a heavy mass.", "Values are capped at 50 mₑ. A heavier mass is only rough, and the interpolation's noise can make it far too light.", "Coordinates of k are in the reciprocal axes of the conventional cell.", "The remaining notes are on the crystal's structure and ground state.", "r²SCAN binds trivalent Yb too weakly, by about 0.6 eV for each Yb atom beyond its usual error, and divalent YbCl₂ by 0.4, in our tests against measurement. It also puts Yb's filled 4f levels too high, which narrows the gap of a compound of divalent Yb or closes it.", "Beside the open 4f shell of trivalent Ce, Eu or Yb, the gap in r²SCAN usually opens at the 4f levels, and was 4 to 8 times too narrow in our tests on five oxides.", "With spin–orbit coupling a gap in r²SCAN is usually too narrow, so it needn't be nearer the real one than the gap without.", "r²SCAN can choose the wrong magnetic order, or give one to a crystal that really has none."], "caution": "Some of these results are doubtful; see the notes after them.", "structure": {"cell": {"a": 7.543, "b": 10.844, "c": 8.601, "beta": 107.43}, "sites": [["K", "4e", 0.1715, 0.1792, 0.0686], ["Yb", "4e", 0.2323, 0.5951, 0.2532], ["P", "4e", 0.131, 0.6028, 0.8139], ["P", "4e", 0.4461, 0.6437, 0.6939], ["O", "4e", 0.0124, -0.0017, 0.2099], ["O", "4e", 0.0717, 0.7298, 0.74], ["O", "4e", 0.1344, 0.5962, 0.9893], ["O", "4e", 0.3337, 0.6132, 0.5207], ["O", "4e", 0.3404, 0.5775, 0.8104], ["O", "4e", 0.3612, 0.087, 0.7572], ["O", "4e", 0.4581, 0.7197, 0.2358]], "relaxed_in": "r²SCAN", "starting_structure": "a measured one from the Crystallography Open Database"}, "values": {"electron_mass_mₑ": 39, "electron_masses_by_direction_mₑ": {"along b": 22, "at 7° from [101]": "over 50", "along [10−1]": "over 50"}, "electron_density_of_states_mass_mₑ": 9.9, "effective_density_of_conduction_states_at_300_K_per_cm3": 7.8e+20, "conduction_bottom_at": "zone-boundary point k = (0.5, 0, 0)", "distance_to_the_next_conduction_band_of_its_spin_eV": 0.0, "distance_to_the_conduction_bottom_of_the_other_spin_eV": 4.44, "hole_mass_mₑ": 14, "hole_masses_by_direction_mₑ": {"along b": 8.2, "at 6° from c": 20, "at 6° from the normal to the bc plane": 21}, "hole_density_of_states_mass_mₑ": 5.8, "effective_density_of_valence_states_at_300_K_per_cm3": 3.5e+20, "valence_top_at": "Γ", "distance_to_the_next_valence_band_of_its_spin_eV": 0.0, "distance_to_the_valence_top_of_the_other_spin_eV": 0.45}, "ground_state": {"method": "r²SCAN", "program": "dft", "energy_above_hull_meV_per_atom": 0, "magnetic_order": "ferromagnetic", "kind_of_order_is_decided_in_this_method": false}, "notes_on_the_results": {"notes": ["Electrons, whose edge lies at the zone-boundary point k = (0.5, 0, 0): 22.0 mₑ along b, 59 at 7° from [101] and 74 along [10−1], with a harmonic mean of 39.5. Their density-of-states mass, that of one band with both spins which would hold as many carriers as all their valleys do, is 9.89 mₑ. At the edge's own wavevector, the next band of its spin lies 0.06 eV higher. Among the states within 0.1 eV of the edge, that vertical distance falls to zero. The other spin's edge lies about 4.44 eV higher.", "HSE06 puts the valence top at zone-boundary point k = (0.5, 0, 0), so the holes' masses may differ from these.", "The gap of these bands, 0.93 eV, is well under HSE06's, 4.99, so their edges may be other states than the real ones, or have other shapes.", "The remaining notes are on the crystal's structure and ground state.", "The magnetic order is undecided, since the lowest states are too close to rank with confidence.", "The gap depends on the order: in r²SCAN and on the same k-points, another state, with opposed spins and no net moment, has a gap that is 0.07 eV wider.", "The ground state's band edges weren't searched for again with spin–orbit coupling, so its gap with that may be too wide."], "on_the_method": {"known_error": "We have no test on magnets or on bands as narrow as its electrons' and holes', whose masses depend strongly on the functional, and whose real carriers often hop as small polarons."}}, "run_times": {"this_property": ["r²SCAN single point with band energies, 7 runs (44 atoms, 60 k-points, spin-polarised): from 78 s (bands at 32 k-points) to 3.5 min (bands at 160 k-points) on 16 vCPUs (AMD EPYC), summing to 17 min.", "BoltzTraP2, band interpolation and Boltzmann transport (44 atoms, 18 bands, 226 irreducible k-points): 4 s on 4 vCPUs (AMD EPYC).", "Together these used 4.6 vCPU-hours."]}}